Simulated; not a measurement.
{"formula": "PrNpO4", "space_group": "R-3m", "property": "relaxed structure and formation energy", "method": {"name": "r²SCAN", "program": "Our DFT code, and our DFT code for spin–orbit coupling", "known_error": "On compounds of Pa to Cm in our tests, with or without rVV10, it missed over 50 measured formation enthalpies by 0.07 to 0.08 eV per atom and 147 volumes by 2.2% on average."}, "notes": ["A learned potential took the relaxation's first steps, and DFT finished it. No distortion of lower symmetry was looked for, except any that an order of spins or orbitals brings, so the crystal may be unstable against one.", "The values with spin–orbit coupling rest on a further run, with no atom moved and the spins started along c. All the others leave it out. With Pa to Cm we haven't tested the coupling's effect on the formation energy against measurement, and it can differ much between functionals and between programs.", "The hull is built from a list of measured and predicted phases of these elements, in the same method. Most of those were relaxed by a learned potential and then loosely by DFT, which in a few left the potential's cell as it was.", "A label such as O1 counts that element's sites, in the structure's order.", "The formation energy is relative to double hcp Pr, α-Np and O₂ molecules.", "Pr is calculated as trivalent, with its 4f electrons held in the core, so their moment and levels are left out. Its PAW file is pslibrary's, regenerated with an added f projector that was set by agreement with VASP.", "A partly filled 5f shell has several states in r²SCAN, and a calculation can end in one that is up to 0.1 eV per atom above the lowest, with another gap and another ranking of the magnetic orders.", "The moments on neptunium are the spins alone, without the orbital moment, which opposes the spin and is usually as large or larger. The real moments on neptunium, and their order, may be quite different, or they may vanish.", "Neptunium has no stable isotope, so this crystal is radioactive.", "With spin–orbit coupling a gap in r²SCAN is usually too narrow, so it needn't be nearer the real one than the gap without.", "r²SCAN can choose the wrong magnetic order, or give one to a crystal that really has none."], "caution": "Some of these results are doubtful; see the notes after them.", "structure": {"cell": {"a": 3.927, "c": 18.448}, "sites": [["Pr", "3a", 0, 0, 0], ["Np", "3b", 0, 0, 0.5], ["O", "6c", 0, 0, 0.1352], ["O", "6c", 0, 0, 0.3852]], "relaxed_in": "r²SCAN", "before_relaxation": {"source": "a calculated one from the Open Quantum Materials Database", "space_group": "R-3m", "cell": {"a": 3.916, "c": 18.518}, "sites": [["Pr", "3a", 0, 0, 0], ["Np", "3b", 0, 0, 0.5], ["O", "6c", 0, 0, 0.1344], ["O", "6c", 0, 0, 0.3841]]}}, "values": {"formation_energy_eV_per_atom": -3.545, "energy_above_hull_meV_per_atom": 0, "band_gap_eV": 0.53, "gap_is_direct": false, "least_direct_gap_eV": 0.68, "density_g_per_cm3": 8.94, "volume_Å3_per_atom": 13.68, "magnetic_order_without_4f_moments": "ferromagnetic", "kind_of_order_is_decided_in_this_method": false, "net_moment_without_4f_moments_μB_per_formula_unit": 2.0, "formation_energy_with_spin_orbit_eV_per_atom": -3.565, "band_gap_with_spin_orbit_eV": 0.41, "dimensions_of_bonding": 3, "is_polar": false, "nearest_neighbours_Å": {"Np–O": 2.12, "Pr–O": 2.46}, "neighbours": {"Pr": "8 O (6 at 2.46 and 2 at 2.49 Å) [PrO₈ cube]", "Np": "8 O (2 at 2.12 and 6 at 2.34 Å) [NpO₈ cube]", "O1": "3 Np at 2.34 Å and 1 Pr at 2.49 Å", "O2": "1 Np at 2.12 Å and 3 Pr at 2.46 Å"}, "shortest_distances_of_other_pairs_Å": {"Pr–Np": 3.82, "Pr–Pr": 3.93, "Np–Np": 3.93}, "lowest_mixture_of_other_formulas": [{"formula": "Pr6NpO12", "space_group": "R-3", "share_of_atoms": 0.487, "formation_energy_eV_per_atom": -3.566, "structure_is_from": "Alexandria"}, {"formula": "Np2O5", "space_group": "C2/c", "share_of_atoms": 0.359, "formation_energy_eV_per_atom": -3.315, "structure_is_from": "the Materials Project"}, {"formula": "PrNp3O8", "space_group": "Cmmm", "share_of_atoms": 0.154, "formation_energy_eV_per_atom": -3.615, "structure_is_by_analogy": true}], "energy_above_that_mixture_meV_per_atom": -62}, "notes_on_the_results": {"notes": ["Opposed spins lay about as low or lower in the rougher runs, and that order may not have been relaxed in the structure by which parallel spins then gained, so the kind of order isn't decided.", "Through its 8 O, Pr shares edges with 6 Pr and 6 Np. Through its 8 O, Np shares edges with 6 Pr and 6 Np.", "Learned potentials relaxed some other structures of this formula and put them higher, and DFT didn't calculate them. The nearest are in space groups I4_1/amd and P4/mmm, and are estimated to lie about 60 and 70 meV per atom higher.", "The relaxed crystal is itself among the listed phases, one from OQMD.", "Formation energies here have false steps from one lanthanide to the next. In our tests against measurement, and relative to La₂O₃, the sesquioxides in plain r²SCAN are bound too weakly by 0.4 eV for each Pr, 0.25 for Nd and 0.1 for Sm, and too strongly for Tb to Tm. The steps are smaller in alloys. The energy above the hull mostly cancels these steps. These calculations overstate the lanthanides' contraction. In our r²SCAN tests against measured cells, insulators' volumes were typically 2% too large with Pr or Nd and 1 to 2% too small with Dy to Tm, against 0.5% too large with Y, La or Lu. Pr's filled 4f level can really lie above the anions' bands, and narrow the gap greatly. Pr₂O₃'s measured optical gap is 3.9 eV (quoted by Boust et al., arXiv:2110.00400), while in our test HSE06 gave 5.3 with Pr's 4f shell frozen.", "The gap depends on the magnetic order: on the k-points of the final runs in r²SCAN, an order with opposed spins at +6.2 meV per Np has a gap about 0.5 eV wider than the given order's.", "A distortion to a lower symmetry strains the crystal by up to 1.5% and shifts atoms by up to 0.02 Å, which is averaged out in the structure that is given. Before that averaging, Np has 8 O (2 at 2.12, 4 at 2.32 and 2 at 2.39 Å).", "The band gap is indirect, from Γ to the zone-boundary point k = (0, 0, 1.5). Both edges of the gap belong to the majority spin. The least direct gap within one spin lies at a point near k = (0.02, 0, 0.74). r²SCAN puts the filled 5f levels of neptunium too high and the empty ones too low, so the real gap may be much wider than r²SCAN's, as it was by 1.5 to 2 eV in our tests of three dioxides. Here k is in the reciprocal axes of the conventional cell.", "The earlier builds can't add it with PAW files that hold 4f electrons in the core. The runs started from the ground state's moments, but not from its filling of the f orbitals, and may have ended in another. The two runs' gaps are 0.50 eV with the coupling and 0.62 eV without it, and the gap that is given adds that change to the ground state's own. The run with the coupling was started afresh, and also from the state without it. They ended up to 13.1 meV per atom apart, and the lowest is given, though there may be lower states. The spins' common axis was held where it started, and another may be lower in energy."]}, "run_times": {"relaxation_and_ground_state": ["The learned potential PET-OMat, first guess at the structure, which DFT may not use (6 atoms): 7 s on 4 vCPUs (Intel Xeon).", "Our DFT code, r²SCAN single point, 12 runs: from 7 s (6 atoms, 196 k-points, light settings) to 1.8 min (6 atoms, 500 k-points, spin-polarised) on 4 vCPUs (Intel Xeon), summing to 7.3 min.", "Our DFT code, r²SCAN single point, 14 runs (spin-polarised): from 22 s (12 atoms, 98 k-points, light settings) to 68 s (24 atoms, 64 k-points, light settings) on 16 vCPUs, summing to 9.1 min.", "Our DFT code, r²SCAN relaxation (6 atoms, 256 k-points, spin-polarised, 6 steps): 71 s on 4 vCPUs (Intel Xeon).", "Our DFT code, r²SCAN relaxation, 3 runs (spin-polarised): from 45 s (12 atoms, 120 k-points, 8 steps) to 4.7 min (24 atoms, 128 k-points, 5 steps) on 16 vCPUs (Intel Xeon), summing to 7.6 min.", "Our DFT code, r²SCAN single point with band energies (6 atoms, 500 k-points, bands at 395 k-points, spin-polarised): 46 s on 16 vCPUs (Intel Xeon).", "Our DFT code, r²SCAN single point with band energies, 2 runs (6 atoms, 500 k-points, spin-polarised): 71 s (bands at 11 k-points) and 84 s (bands at 32 k-points) on 4 vCPUs (Intel Xeon).", "Our DFT code, r²SCAN single point with band energies (6 atoms, 160 k-points, bands at 20 k-points, spin-polarised): 33 s on 4 vCPUs (Intel Xeon).", "Our DFT code, r²SCAN+SOC single point with band energies, 2 runs (6 atoms, 160 k-points, bands at 20 k-points, with a search for the band edges over many further k-points): 56 s and 79 s (after an SCF without the coupling) on 4 vCPUs (Intel Xeon).", "Together these used 5.6 vCPU-hours."]}}